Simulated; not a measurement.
{"formula": "K5Eu3Cl12", "space_group": "P-62m", "property": "band gap", "method": {"name": "HSE06, without phonons or spin–orbit coupling", "program": "dft", "known_error": "In our tests HSE06 left no gap in two magnets that are measured to have one of about 1 eV or more."}, "notes": ["The calculation keeps the crystal's symmetry, so it could miss a gap that needs orbitals or charges to order, or atoms to pair.", "The remaining notes are on the crystal's structure and ground state.", "r²SCAN puts Eu's filled 4f levels too high, which narrows the gap of a compound of divalent Eu or closes it, and its volume can be 5% too small.", "Without a U, r²SCAN+rVV10 can turn an insulating oxide or halide with moments into a metal."], "caution": "The crystal's structure or ground state is in some doubt; see the notes after the results.", "values": {"band_gap_eV": 0.0}, "structure": {"cell": {"a": 12.645, "c": 4.291}, "sites": [["K", "2c", "1/3", "2/3", 0], ["K", "3f", 0.2873, 0, 0], ["Eu", "3g", 0.6695, 0, 0.5], ["Cl", "3f", 0.5294, 0, 0], ["Cl", "3f", 0.8176, 0, 0], ["Cl", "6k", 0.197, 0.4499, 0.5]], "relaxed_in": "r²SCAN+rVV10", "starting_structure": "a guess, made by putting other elements into another crystal's structure, and relaxing or resizing it with learned potentials"}, "ground_state": {"method": "r²SCAN+rVV10", "program": "dft", "energy_above_hull_meV_per_atom": 0, "band_gap_eV": 0.0, "magnetic_order": "antiferromagnetic", "kind_of_order_is_decided_in_this_method": false}, "notes_on_the_results": {"notes": ["The remaining notes are on the crystal's structure and ground state.", "The magnetic order is undecided, since the lowest states are too close to rank with confidence.", "r²SCAN+rVV10 can choose the wrong magnetic order in a metal."]}, "run_times": {"this_property": ["HSE06 single point with band energies, 2 runs (40 atoms, 6 k-points, bands at 7 k-points, spin-polarised): 5.7 to 6.6 min each on 32 vCPUs (Intel Xeon).", "PBEsol+U single point, 2 runs (40 atoms, 4 k-points, spin-polarised): 51 s to 2.3 min each on 4 vCPUs (Intel Xeon).", "PBEsol+U search for the lowest filling of the orbitals (40 atoms, 4 k-points, spin-polarised, light settings): 12 min on 16 vCPUs (Intel Xeon).", "Together these used 9.8 vCPU-hours."]}}